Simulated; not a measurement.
{"formula": "La2Ni3AgSb4", "space_group": "P-4m2", "property": "Mössbauer parameters", "of": {"nucleus": "121Sb"}, "method": {"name": "r²SCAN", "program": "dft", "known_error": "In our tests its isomer shifts missed 16 measured ones by 0.5 mm/s on average, and its quadrupole couplings missed 83 measured ones of various elements, three of them Sb's, by 10% in the median."}, "notes": ["The parameters are for atoms at rest. Velocities are for the γ ray of 37.13 keV. The coupling is eQVzz, for the ground level's tabulated quadrupole moment Q of −543 mb (Stone, IAEA, INDC(NDS)-0833, 2021). A site's number counts its element's sites in the structure's order.", "The isomer shift is against InSb, from the density at the nucleus by a straight line that is fitted to the measured shifts of 16 sites. In our tests that line put InSb itself at +0.47 mm/s, and not at zero. How well it ranks similar crystals hasn't been tested.", "Spin–orbit coupling is left out, which can move the gradients at and beside Sb. In our tests it moved some heavy elements' by next to nothing, and Bi's in Bi₂Se₃ by over half."], "structure": {"cell": {"a": 4.573, "c": 10.208}, "sites": [["La", "2g", 0, 0.5, 0.2499], ["Ni", "1a", 0, 0, 0], ["Ni", "2g", 0, 0.5, 0.6126], ["Ag", "1b", 0.5, 0.5, 0], ["Sb", "1c", 0.5, 0.5, 0.5], ["Sb", "1d", 0, 0, 0.5], ["Sb", "2g", 0, 0.5, 0.859]], "relaxed_in": "r²SCAN", "starting_structure": "a calculated one from the Alexandria database"}, "values": {"sites": {"Sb1": {"isomer_shift_mm_per_s": 0.41, "quadrupole_coupling_mm_per_s": 8.41, "Vzz_1e21_V_per_m2": -19.2, "asymmetry": 0, "Vzz_axis": "along c"}, "Sb2": {"isomer_shift_mm_per_s": 0.38, "quadrupole_coupling_mm_per_s": 8.51, "Vzz_1e21_V_per_m2": -19.4, "asymmetry": 0, "Vzz_axis": "along c"}, "Sb3": {"isomer_shift_mm_per_s": 1.85, "quadrupole_coupling_mm_per_s": 0.95, "Vzz_1e21_V_per_m2": -2.17, "asymmetry": 0.33, "Vzz_axis": "at right angles to c"}}, "mean_isomer_shift_mm_per_s": 1.12}, "ground_state": {"method": "r²SCAN", "program": "dft", "energy_above_hull_meV_per_atom": 44, "magnetic_order": "none"}, "notes_on_the_results": {"notes": ["By Löwdin's projections, Sb1's valence shell holds 1.63 s and 3.53 p electrons, of which the p orbital along the axis of Vzz holds 1.32 electrons, and the two across it 1.11 each on average; Sb2's valence shell holds 1.63 s and 3.53 p electrons, of which the p orbital along the axis of Vzz holds 1.32 electrons, and the two across it 1.11 each on average; Sb3's valence shell holds 1.58 s and 3.88 p electrons, of which the p orbital along the axis of Vzz holds 1.30 electrons, and the two across it 1.29 each on average. These counts move charge from anions to cations, so they compare only between sites with like neighbours, and to about 0.03 electron. In our tests such counts followed large changes of a gradient, but not always those of about 10%. In a few test crystals an s electron was worth about −19 mm/s of shift, and a p electron +1."]}, "run_times": {"this_property": ["r²SCAN single point with electric field gradients, 2 runs (10 atoms): 26 s (968 k-points) and 47 s (1,960 k-points) on 16 vCPUs (AMD EPYC).", "r²SCAN single point (10 atoms, 432 k-points): 69 s on 4 vCPUs (AMD EPYC).", "Together these used 24 vCPU-minutes."]}}